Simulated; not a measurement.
{"fragment": "CH3", "formula": "CH3", "covered_by": "PF3*, 3 in the cell, or 3.2 a nm²", "face": "NiAl(110)", "about": "Part of a network of reactions for the thermal atomic layer deposition of NiAl on itself. The slab was cut from the crystal at rev-vdW-DF2's lattice (a = 2.881 Å), and is 6.2 Å thick, with its lowest 50% of atoms held and Al and Ni outermost. In rev-vdW-DF2 it had the lowest surface energy of 8 endings of 5 low-index faces that aren't polar, each in its smallest cell, at chemical potentials midway between those of the film's equilibria with its two neighbouring solids. In rev-vdW-DF2's tests of this slab with Cl, CO and an adatom, a finer k-mesh than the energies' moved an energy of adsorption by up to 0.02 eV (1.2%), a wider cell (where the site was the same) by 0.01 eV (1.1%), and more held layers by 0.04 eV (2.9%), where the percentages are of those energies' mean size.", "method": "Plane-wave PAW DFT in our DFT code. rev-vdW-DF2 made the structures and vibrations, from starts that learned potentials proposed, and r²SCAN+rVV10, optB88-vdW and RPBE are single points on those structures. optB88-vdW is close kin to rev-vdW-DF2, so their agreement shows little. RPBE has no dispersion, so it binds large fragments too weakly, to the slab and to each other. A star marks what is adsorbed. Energies are electronic, with no zero-point energy unless they say so. PET-MAD ran with D3 dispersion. The slab is Al32Ni32, with its lowest 32 atoms held, in a cell of 0.94 nm² by 22.5 Å, with a dipole correction. Its k-mesh is 2×2 shifted for structures and 3×3 for energies, which are extrapolated from a Gaussian smearing of 0.2 eV. Each energy had a search for lower electronic states. rev-vdW-DF2's also tested for a magnet, and the other methods have spin only where it found one. In a bond or a structure the slab's atoms are marked (s) and the layer's (l), and z is from the slab's highest atom under the layer alone. Atoms count as bonded within 1.22 times the sum of their covalent radii plus 0.1 Å, and hollows of different stacking aren't told apart. Wavenumbers are with the slab held still, so by the reduced mass the stretch of a bond to one of its atoms is too low, by up to about half where that atom is much the lighter. The layer is held still too, so the stretch of a heavy atom's bond to one of its light atoms can be several times too low. The layer's copies are spectators, and whatever the equation names is added to them. Every structure has that same count, which stay whole on the slab but are arranged anew, and its energy is taken against the layer alone, as its own search arranged it, which needn't be the lowest way. What is added can squeeze the spectators into the rest of a small cell, which can cost more than on a wide face at this coverage. Only a metal atom that is added, bare or in a complex, may bond to spectators, and not if one of its ligands is their like. Any other bond to one counts as another species, and so as another step. Whether such a layer would form, or last at a process's temperature, isn't tested here.", "the_layer_alone_in_rev-vdW-DF2": {"copies_by_their_bonds": {"P to 1 Ni": 3}}, "known_errors": ["Against 9 binding energies of H, O and small molecules on Ru, Rh and Ir, derived from measurements, the mean absolute error was 0.33 eV (29% of the mean size) in rev-vdW-DF2, 0.49 (43%) in r²SCAN+rVV10, 0.33 (29%) in optB88-vdW and 0.29 (25%) in RPBE. In rev-vdW-DF2, all of them were too strong. RPBE's error is mostly that of NH₃ and two alkanes, which it binds too weakly or not at all. In rev-vdW-DF2, 7 differences between them of over 0.2 eV (0.61 on average) were 25% off, and 100% had the right sign. So rev-vdW-DF2 missed our pass mark (0.2 eV and 25%, with differences under 50% off and 85% right in sign). Trends between faces are barely tested. No measured case had a halogen, a precursor or a large ligand, or was on Mo or a compound.", "That check is of clean faces. Among spectators only two values were checked, water's binding among O on Ru and CO's barrier to burning among O on Rh (with 0.44 of a layer, against the measured 0.5), and the mean absolute error was 0.18 eV (20% of the mean size) in rev-vdW-DF2, 0.33 (37%) in r²SCAN+rVV10, 0.18 (21%) in optB88-vdW and 0.27 (30%) in RPBE. These are too few for a pass.", "A lower arrangement may exist. A fragment that is no step's reactant has seldom had such a start.", "Of 161 random states and tops on covered faces, a search twice as long from another seed found one lower by over 0.1 eV for 29 (18%), by 1.12 eV at most, and only a higher one for 25. It found one for 1 of the 2 that had none.", "In 14 random cases with no spin in the narrower cells, VASP's r²SCAN+rVV10 gave the saddles' heights over their two ends within 0.008 eV of this program's on average (1.0% of their mean size), and 0.04 eV at worst."], "search": "The learned potential PET-MAD relaxed 72 starts, and then 32 changes to the lowest. Another learned potential relaxed the lowest again. DFT relaxed 5 of the proposed structures.", "reaction": "CH3(g) → CH3*", "its_energy_eV": {"covered": {"rev-vdW-DF2": -1.75, "r²SCAN+rVV10": -1.73, "optB88-vdW": -1.68, "RPBE": -1.11, "range": "0.64 eV, 41% of their mean size (0.07 eV without RPBE)", "signs": "agree"}, "clean": {"rev-vdW-DF2": -1.69, "r²SCAN+rVV10": -1.69, "optB88-vdW": -1.59, "RPBE": -1.12}}, "rise_from_the_clean_face_eV": {"rev-vdW-DF2": -0.07, "r²SCAN+rVV10": -0.04, "optB88-vdW": -0.09, "RPBE": 0.01, "range": "0.10 eV, of values near zero (0.05 eV without RPBE)", "signs": "too near zero to tell"}, "in_rev-vdW-DF2": {"bonded": "C to 1 Al and 2 Ni", "bonded_on_the_clean_face": "C to 1 Al and 2 Ni", "bonds_to_the_slab_Å": {"C1–Al(s)": [2.19], "C1–Ni(s)": [2.24, 2.27]}, "own_bonds_Å": {"C1–H2": 1.11, "C1–H3": 1.11, "C1–H4": 1.11}, "bader_charge_e": -0.53, "bader_charges_e": {"C1": -0.66, "H2": 0.03, "H3": 0.05, "H4": 0.04}, "work_function_eV": {"the_layer_alone": 5.2, "with_it": 4.99}, "wavenumbers_cm-1": "187 225 330 408 509 546 1184 1331 1354 2814 2862 2914", "to_the_nearest_spectators_Å": ["H3–F(l) 2.48", "H2–P(l) 3.01", "H3–F(l) 3.43"], "structure_Å": "C1 0.00 0.00 1.47; H2 0.78 -0.52 2.06; H3 -0.97 -0.41 1.84; H4 0.05 1.05 1.83; Al(s) 1.22 -0.82 -0.15; Ni(s) -1.29 -0.72 -0.22; Ni(s) 0.29 1.50 -0.20; F(l) -2.27 -2.19 2.99; P(l) 1.97 -3.28 2.06; F(l) -4.19 0.18 2.85"}, "run_times": ["a search for a fragment's layers with the learned potential PET-MAD (96 atoms): 1,125 s on 16 vCPUs (AMD EPYC).", "anneals by molecular dynamics, and relaxations with a learned potential, and not DFT (76 atoms): 105 s on one shared H100.", "relaxations with a learned potential, and not DFT, 2 runs (76 to 80 atoms): 1 to 2 s each on one shared H100.", "rev-vdW-DF2 relaxation of a slab in our DFT code, 10 runs (76 to 80 atoms): 36 to 94 s each on 16 vCPUs (AMD EPYC, Intel Xeon).", "rev-vdW-DF2 single point on a slab in our DFT code, with a search for lower electronic states, 3 runs (76 to 80 atoms): 24 to 249 s each on 16 vCPUs (AMD EPYC, Intel Xeon).", "a search for a fragment's poses with the learned potential PET-MAD (68 atoms): 103 s on 16 vCPUs (AMD EPYC).", "a search for a fragment's poses among spectators with the learned potential PET-MAD (80 atoms): 356 s on 16 vCPUs (Intel Xeon).", "r²SCAN+rVV10 single point on a slab in our DFT code, with a search for lower electronic states, 2 runs (76 to 80 atoms): 70 to 111 s each on 16 vCPUs (AMD EPYC).", "optB88-vdW single point on a slab in our DFT code, with a search for lower electronic states, 2 runs (76 to 80 atoms): 23 to 47 s each on 16 vCPUs (AMD EPYC).", "RPBE single point on a slab in our DFT code, with a search for lower electronic states, 2 runs (76 to 80 atoms): 19 to 21 s each on 16 vCPUs (AMD EPYC).", "rev-vdW-DF2 force constants of an adsorbate by finite differences in our DFT code (80 atoms): 320 s on 16 vCPUs (Intel Xeon)."]}